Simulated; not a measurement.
{"formula": "Ta2VAu2", "space_group": "I4/mmm", "property": "optical response and colour of a metal", "method": {"name": "r²SCAN", "program": "dft", "known_error": "In our tests on 21 metals, its reflectance near 633 nm missed the measured one by 4 percentage points in the median, but by 19 to 28 in copper, TiN and AuAl₂, and in an earlier test by 38 in VN."}, "notes": ["The spectrum is that of independent particles, without local fields or spin–orbit coupling. The free electrons' damping isn't calculated, but taken as 0.1 eV. The transitions between bands are smeared by 0.1 eV, and their lifetimes, which would smooth peaks and dips, are left out.", "A reflectance is a flat surface's at normal incidence, and the colour is that of its mirror reflection in daylight. They and ε are means over polarisations. The film is free-standing and has that mean ε, and the sunlight is AM1.5G. The sphere is far smaller than the wavelength, and a value for a range is a mean over photon energy. The dip is the lowest clear local minimum from 390 to 750 nm, and its place is only rough.", "r²SCAN puts the filled d bands of Au too high, so any transitions from them begin too low, in a true metal by some tenths of an eV.", "The lowest plasmon is taken as the first energy at which ε₁ rises through zero with an ε₂ under 2, or under 5 if that zero is sharp. The strongest peak of energy loss can lie far higher. Over 8 eV ε₁ often grazes zero, so the plasmon can be many eV wide, and another zero could have counted. Its energy hasn't been tested against measurement."], "structure": {"cell": {"a": 3.289, "c": 15.408}, "sites": [["Ta", "4e", 0, 0, 0.4049], ["V", "2a", 0, 0, 0], ["Au", "4e", 0, 0, 0.1962]], "relaxed_in": "r²SCAN", "starting_structure": "a calculated one from the Open Quantum Materials Database"}, "values": {"unscreened_plasma_energy_of_free_electrons_eV": 3.97, "least_unscreened_plasma_energy_over_polarisations_eV": 3.13, "polarisation_of_plasmon_and_onset": "across c", "lowest_plasmon_eV": 12.77, "interband_onset_eV": null, "reflectance_percent": {"450 nm": 55, "550 nm": 52, "633 nm": 51, "650 nm": 51}, "permittivity_at_633_nm": {"ε1": 9.3, "ε2": 21}, "dip_in_reflectance": {"wavelength_nm": 610, "reflectance_percent": 50}, "interband_ε2": {"0.5 eV": 40, "0.75 eV": 33, "1 eV": 27, "1.25 eV": 21, "1.5 eV": 22, "2 eV": 21, "3 eV": 19, "5 eV": 12}, "colour_CIELAB": {"L*": 77, "a*": 0, "b*": -2, "C*": 2}, "sunlight_absorbed_by_an_opaque_piece_percent": 46, "daylight_through_a_10_nm_film_percent": 19, "width_of_hyperbolic_range_eV": 0.0, "absorption_of_a_small_sphere_in_water_um2_per_um3": {"400 to 700 nm": 10, "700 to 1350 nm": 4.4}, "mean_interband_ε2_from_800_to_2500_nm": 28}, "ground_state": {"method": "r²SCAN", "program": "dft", "energy_above_hull_meV_per_atom": 18, "magnetic_order": "none"}, "notes_on_the_results": {"notes": ["The free electrons' plasma energy is 3.97 eV (4.3 across c and 3.1 along c). The plasmon is given for light polarised across c, where the crystal conducts best. That polarisation's ε₁ first rises through zero at 1.20 eV, but with an ε₂ of 27 that is too damped to count as a plasmon. The lowest zero that is sharp, or has little loss, is the plasmon at 12.77 eV.", "Up to 8 eV, the mean ε₂ of the transitions between bands has a local peak of 27 at 2.7 eV. For light polarised across c, the ε₂ of the transitions between bands is already over 1 at 0.3 eV, the lowest energy that is looked at, so no onset is given. A clear window, in which it stays under 1 just above the plasmon, is looked for only where the plasmon lies under 5 eV.", "The absorption of a small sphere of it in water has no strong, clear peak between 0.5 and 5 eV, but rises to 43 μm² per μm³ by 5 eV. The sphere's plasmon needs ε₁ near −3.5 and a small ε₂.", "From 2.78 eV to 3.71 eV, ε₁ is negative for one polarisation and positive for another, and that is the widest of several such stretches. But to count as hyperbolic it has to be larger in size than ε₂ in both, and no such range is 0.05 eV wide. Within that stretch it comes nearest at 3.53 eV, where ε is 3.6 + 20i across c and −3.8 + 22i along c."]}, "run_times": {"this_property": ["r²SCAN single point with independent-particle optics (5 atoms, 800 k-points, 400-point k-mesh for the optics, 81 bands, k·p interpolation between the k-points): 36 s on 4 vCPUs (AMD EPYC)."]}}